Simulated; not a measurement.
{"series": "Defects between the atoms in AlN, at a charge of 0, as scatterers of heat", "what_changes": "the guest", "about": "These values are gathered from the members' own records, and the series may have further members that aren't given here. A pair of members is compared in the methods that have both. The methods disagree on it if two put it in opposite orders, each by more than any stated margin, and it's otherwise too close to tell if one is within that margin. Signs are counted likewise. A percentage is null where the mean size is within the margin. Agreement between methods doesn't show that they're right.", "quantities": [{"quantity": "the thermal resistivity that 1e20 defects per cm³ add at 300 K, in m K/kW", "methods_and_checks": ["Each value is from VASP's force constants in that method, our T-matrix for one defect, and phono3py's Boltzmann equation, with our own sum over the three lowest branches. HSE06 and PBEsol take part of their force constants from r²SCAN, so the three aren't independent. Scattering by free carriers is left out, and for dopants that give them the measured added resistivity is typically four times r²SCAN's. For other impurities r²SCAN's is typically off by a factor of 1.6, either way. Both missed our pass mark of 1.5. Defects nearly always lower the conductivity, so the tally of signs says little here."], "members": [{"member": "O", "r²SCAN": 2.42, "HSE06": 2.48, "PBEsol": 2.74}, {"member": "Mg", "r²SCAN": 4.39}, {"member": "Fe", "r²SCAN": 4.41, "HSE06": 4.29, "PBEsol": 5.2}, {"member": "Ni", "r²SCAN": 3.88, "HSE06": 3.78, "PBEsol": 4.24}, {"member": "Zn", "r²SCAN": 6.32, "HSE06": 6.47, "PBEsol": 6.97}, {"member": "As", "r²SCAN": 7.38, "HSE06": 7.4, "PBEsol": 8.44}, {"member": "Mo", "r²SCAN": 5.62, "HSE06": 5.57, "PBEsol": 6.07}, {"member": "W", "r²SCAN": 10.0, "HSE06": 9.96, "PBEsol": 10.7}, {"member": "Pt", "r²SCAN": 10.2, "HSE06": 10.2, "PBEsol": 10.9}], "agreement": {"all methods": {"on_each_member's_sign": {"agree": 8, "disagree": 0}, "on_each_pair's_order": {"agree": 28, "disagree": 0}}, "HSE06 against r²SCAN": {"on_each_member's_sign": {"agree": 8, "disagree": 0}, "on_each_pair's_order": {"agree": 28, "disagree": 0}, "mean_difference": -0.01, "mean_absolute_difference_as_percent_of_the_mean_size": 1.1, "mean_absolute_difference_in_changes_between_members_as_percent_of_their_mean_size": 3.1}, "PBEsol against r²SCAN": {"on_each_member's_sign": {"agree": 8, "disagree": 0}, "on_each_pair's_order": {"agree": 28, "disagree": 0}, "mean_difference": 0.629, "mean_absolute_difference_as_percent_of_the_mean_size": 10.0, "mean_absolute_difference_in_changes_between_members_as_percent_of_their_mean_size": 8.6}}}, {"quantity": "the fall in the conductivity, as a mean over directions, at 300 K with 1e20 defects per cm³, in per cent", "methods_and_checks": ["Each value is from VASP's force constants in that method, our T-matrix for one defect, and phono3py's Boltzmann equation, with our own sum over the three lowest branches. HSE06 and PBEsol take part of their force constants from r²SCAN, so the three aren't independent. Scattering by free carriers is left out, and for dopants that give them the measured added resistivity is typically four times r²SCAN's. For other impurities r²SCAN's is typically off by a factor of 1.6, either way. Both missed our pass mark of 1.5. Defects nearly always lower the conductivity, so the tally of signs says little here."], "members": [{"member": "O", "r²SCAN": 45.0, "HSE06": 45.4, "PBEsol": 45.8}, {"member": "Mg", "r²SCAN": 59.8}, {"member": "Fe", "r²SCAN": 59.9, "HSE06": 58.9, "PBEsol": 61.6}, {"member": "Ni", "r²SCAN": 56.8, "HSE06": 55.8, "PBEsol": 56.7}, {"member": "Zn", "r²SCAN": 68.2, "HSE06": 68.4, "PBEsol": 68.2}, {"member": "As", "r²SCAN": 71.4, "HSE06": 71.2, "PBEsol": 72.2}, {"member": "Mo", "r²SCAN": 65.6, "HSE06": 65.1, "PBEsol": 65.2}, {"member": "W", "r²SCAN": 77.2, "HSE06": 76.9, "PBEsol": 76.7}, {"member": "Pt", "r²SCAN": 77.6, "HSE06": 77.4, "PBEsol": 77.0}], "agreement": {"margin": 1.0, "all methods": {"on_each_member's_sign": {"agree": 8, "disagree": 0}, "on_each_pair's_order": {"agree": 27, "disagree": 0, "too_close_to_tell": 1}}, "HSE06 against r²SCAN": {"on_each_member's_sign": {"agree": 8, "disagree": 0}, "on_each_pair's_order": {"agree": 27, "disagree": 0, "too_close_to_tell": 1}, "mean_difference": -0.325, "mean_absolute_difference_as_percent_of_the_mean_size": 0.7, "mean_absolute_difference_in_changes_between_members_as_percent_of_their_mean_size": 4.6}, "PBEsol against r²SCAN": {"on_each_member's_sign": {"agree": 8, "disagree": 0}, "on_each_pair's_order": {"agree": 27, "disagree": 0, "too_close_to_tell": 1}, "mean_difference": 0.213, "mean_absolute_difference_as_percent_of_the_mean_size": 0.9, "mean_absolute_difference_in_changes_between_members_as_percent_of_their_mean_size": 7.2}}}]}